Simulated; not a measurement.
{"formula": "Gd3Pt5", "space_group": "P-62m", "property": "orbital make-up of the electronic states", "method": {"name": "r²SCAN, with Löwdin's projections of the states", "program": "our DFT code", "known_error": "In our tests on 61 crystals, our DFT code and VASP agreed within 0.05 eV on a centre and 1 point on a share nine times in ten, but another choice of orbitals often changes a share by 10 to 60% of itself, and typically moves a centre by 0.1 eV, or by 0.3 for an early metal's d and 0.7 for a metal's p."}, "notes": ["Our DFT code projects the states on free atoms' orbitals, made orthogonal by Löwdin's method, and our own script averages over energy, so counts and shares are approximate.", "A shell's centre is the mean energy of the middle 80% of its filled states, over all its element's atoms, and its marks are the means around their 10% and 90% points. Its count includes its share of the bonds, so a formally empty shell has one too.", "r²SCAN puts Gd's filled 4f states about 3 eV too high, and its empty ones too low.", "Energies are from the Fermi level, and states are counted down to −12 eV, or −17 for Gd 5d. A shell may have gaps between its marks, so its centre is a mean and needn't be a level. Weight in a distant band can pull a mark far out, and the centre too.", "Densities of states are of both spins, and are converged to about 5%, except beside narrow peaks and in dips. Those at the Fermi level are averaged over about 0.1 eV, so beside a steep edge they take in its tail.", "The rest of the states lies in shells that aren't named, such as most elements' outer s, or in no orbital, as between the atoms. Most metals' empty p shells aren't projected on, so their neighbours' counts and shares take in part of that weight.", "The d shell of Gd is wide enough to take in part of the neighbours' states, so its weight in the filled states and at the Fermi level can be too high.", "These states are calculated without spin–orbit coupling, which would split Gd 4f and Pt 5d.", "The remaining notes are on the crystal's structure and ground state.", "r²SCAN can choose the wrong magnetic order in a metal."], "caution": "The crystal's structure or ground state is in some doubt; see the notes after the results.", "values": {"filled_shells": {"Gd 5d": {"electrons_per_atom": 2.0, "centre_eV": -3.36, "lower_mark_eV": -5.4, "upper_mark_eV": -0.6}, "Gd 4f": {"electrons_per_atom": 7.1, "centre_eV": -5.22, "lower_mark_eV": -5.3, "upper_mark_eV": -4.9}, "Pt 5d": {"electrons_per_atom": 9.0, "centre_eV": -3.37, "lower_mark_eV": -5.0, "upper_mark_eV": -1.7}}, "states_at_the_fermi_level_per_eV_per_atom": 0.37, "mean_states_per_eV_per_atom_in_ranges_from_the_fermi_level": {"−1.5 to 0 eV": 0.41, "−0.3 to 0 eV": 0.31, "0 to 0.3 eV": 0.58, "0 to 1.5 eV": 0.62}, "shares_at_the_fermi_level_percent": {"Gd 5d": 44, "Pt 5d": 26, "Gd 4f": 3, "the rest": 27}, "states_at_the_fermi_level_per_eV_per_atom_of_its_element": {"Gd 5d": 0.43, "Gd 4f": 0.024, "Pt 5d": 0.15}}, "structure": {"cell": {"a": 7.002, "c": 3.882}, "sites": [["Gd", "3f", 0.3661, 0, 0], ["Pt", "2d", "1/3", "2/3", 0.5], ["Pt", "3g", 0.7738, 0, 0.5]], "relaxed_in": "r²SCAN", "starting_structure": "a calculated one, made by putting other elements into a structure from the Materials Project or the Crystallography Open Database and relaxing it with the learned potential PET-OMat"}, "ground_state": {"method": "r²SCAN", "program": "our DFT code", "energy_above_hull_meV_per_atom": 0, "magnetic_order": "antiferromagnetic", "kind_of_order_is_decided_in_this_method": false}, "notes_on_the_results": {"notes": ["Within 1.5 eV of the Fermi level the density of states, per eV and atom and averaged over about 0.1 eV, is highest (1.04) at −1.05 eV. It stays above half of that from −1.18 to −0.83 eV. Within 1.5 eV of the Fermi level it is lowest (0.024) at −1.45 eV.", "The remaining notes are on the crystal's structure and ground state.", "The magnetic order is undecided, since the lowest states are too close to rank with confidence."]}, "run_times": {"this_property": ["Our DFT code, r²SCAN single point with density of states (16 atoms, 180 k-points, 1,089-point k-mesh for the density of states, spin-polarised): 9.0 min on 16 vCPUs (Intel Xeon)."]}}